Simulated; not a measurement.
{"formula": "Na4UO5", "space_group": "I4/m", "property": "large polarons", "method": {"name": "r²SCAN, by Fröhlich's model and Feynman's solution of it, from the band masses, the Born charges and the vibrations at Γ", "program": "dft", "known_error": "In our tests on six simple semiconductors and halides, the electrons' coupling lay within 20% of the value that follows from measurements in five (listed by Devreese, arXiv:cond-mat/0004497) and was half of it in CuCl (whose measured phonon we took from memory), and holes, edges of d or f bands and compounds of Pb, Bi or Po weren't tested."}, "notes": ["Spin–orbit coupling is left out. Where an edge is made of the levels of U, other than s levels, it can change that carrier's mass severalfold, and the other values change with the mass.", "Masses are in electron masses, at the polar phonons' energy from each band edge, and α is the Fröhlich coupling. The model leaves out short-range forces, which can trap a carrier whatever its α.", "Here k is in the reciprocal vectors of the cell that is given.", "The remaining notes are on the crystal's structure and ground state.", "Where empty 5f levels set the gap, that in r²SCAN can be far narrower than a hybrid functional's, and we haven't tested it against measurement.", "With spin–orbit coupling a gap in r²SCAN is usually too narrow, so it needn't be nearer the real one than the gap without."], "caution": "Some of these results are doubtful; see the notes after them.", "values": {"electron_frohlich_coupling": null, "electron_polaron_binding_meV": null, "electron_polaron_mass_m_e": null, "hole_frohlich_coupling": 6.08, "hole_polaron_binding_meV": null, "hole_polaron_mass_m_e": null, "mean_longitudinal_polar_phonon_meV": 58}, "structure": {"cell": {"a": 7.487, "c": 4.633}, "sites": [["Na", "8h", 0.1953, 0.4045, 0], ["U", "2a", 0, 0, 0], ["O", "2b", 0, 0, 0.5], ["O", "8h", 0.0795, 0.7418, 0]], "relaxed_in": "r²SCAN", "starting_structure": "a calculated one from the Materials Project"}, "ground_state": {"method": "r²SCAN", "program": "dft", "energy_above_hull_meV_per_atom": 0, "magnetic_order": "none"}, "notes_on_the_results": {"notes": ["ε∞ is 3.32 and ε₀ is 10.7, and 1/ε∞ − 1/ε₀, as a mean over directions, is 0.208. The longitudinal polar modes that screen most lie between 18 and 85 meV. One mean stands for them only roughly.", "Electrons, at the zone-boundary point k = (0.5, 0, 0.5): their bands are flat in some direction, so they have no mass, and the model doesn't apply.", "Holes, at the zone-boundary point k = (0.5, 0.5, 0): the conductivity mass is 3.3, and α uses ⟨√m⟩² = 3.4. Summed over the polar modes, α is 6.08, and with a mean phonon of 58 meV the length √(ħ/2mω) is 4.4 Å. The polaron is bound by 397 meV, and its mass is 30. The polaron's binding and mass count as no value, since so strongly coupled a carrier may well trap itself and hop, which a large polaron's model doesn't describe.", "The remaining notes are on the crystal's structure and ground state.", "An estimate puts this formula's other structure higher. It rests on a stored DFT result in the DFT code's r²SCAN."]}, "run_times": {"this_property": ["r²SCAN DFPT Γ-point phonons, permittivity and Born charges with their ground state (10 atoms, 108 k-points, 288-point k-mesh for the field's response in a reduced basis, 720-point k-mesh for the sum of the electric susceptibility): 2.3 min on 16 vCPUs (AMD EPYC).", "r²SCAN single point with band energies (10 atoms, 81 k-points, bands at 189 k-points): 11 s on 16 vCPUs (Intel Xeon).", "r²SCAN single point with band energies, 3 runs (10 atoms, 81 k-points): from 7 s (bands at 15 k-points) to 21 s (bands at 91 k-points) on 4 vCPUs (Intel Xeon), summing to 35 s.", "Together these used 42 vCPU-minutes."]}}